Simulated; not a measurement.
{"formula": "CaAl2(CO3)2(OH)4·4H2O", "space_group": "P-1", "property": "band gap under pressure", "method": {"name": "r²SCAN+rVV10, from cells of slightly less and more volume with the shape and atoms relaxed, at 0 K", "program": "dft", "known_error": "In our tests of r²SCAN on nine mostly stiff crystals without moments, the gap's dE/d ln V was on average 1.0 eV from the measured one and its dE/dP 7 meV per GPa, though a soft crystal's error per GPa can be many times that."}, "notes": ["Its molecules, chains or layers are only weakly bound to one another, so the modulus, and any slope per GPa, is rough.", "The remaining notes are on the crystal's structure and ground state.", "The gap in r²SCAN+rVV10 is typically 20 to 30% too narrow, by our tests."], "values": {"gap_slope_with_pressure_meV_per_GPa": 169, "gap_slope_with_log_volume_eV": -8.27, "least_direct_gap_slope_with_log_volume_eV": -8.27, "hydrostatic_bulk_modulus_GPa": 48.9}, "structure": {"cell": {"a": 5.628, "b": 6.351, "c": 14.445, "alpha": 82.28, "beta": 84.13, "gamma": 85.4}, "sites": [["Ca", "2i", 0.1888, 0.391, 0.3956], ["Al", "2i", 0.0553, 0.3051, 0.7986], ["Al", "2i", 0.4472, 0.697, 0.2015], ["H", "2i", 0.0975, 0.9951, 0.3114], ["H", "2i", 0.0931, 0.827, 0.4492], ["H", "2i", 0.1287, 0.909, 0.6315], ["H", "2i", 0.1491, 0.2522, 0.0396], ["H", "2i", 0.1833, 0.0138, 0.1688], ["H", "2i", 0.2188, 0.391, 0.1804], ["H", "2i", 0.2637, 0.5771, 0.8634], ["H", "2i", 0.3027, -0.0046, 0.8612], ["H", "2i", 0.3161, 0.712, 0.4929], ["H", "2i", 0.3653, 0.6942, 0.7196], ["H", "2i", 0.4107, 0.2319, 0.0711], ["H", "2i", 0.4351, 0.9245, 0.7084], ["C", "2i", 0.2415, 0.7393, 0.0272], ["C", "2i", 0.3456, 0.3263, 0.62], ["O", "2i", 0.0274, 0.7258, 0.0693], ["O", "2i", 0.0448, 0.0637, 0.3692], ["O", "2i", 0.1337, 0.3494, 0.6629], ["O", "2i", 0.1428, 0.6992, 0.4912], ["O", "2i", 0.1732, 0.8873, 0.2171], ["O", "2i", 0.2068, 0.4961, 0.2255], ["O", "2i", 0.2403, 0.2299, 0.0947], ["O", "2i", 0.2834, 0.5013, 0.8078], ["O", "2i", 0.2719, 0.7647, 0.9382], ["O", "2i", 0.319, 0.1044, 0.8065], ["O", "2i", 0.3764, 0.2932, 0.5353], ["O", "2i", 0.4316, 0.8067, 0.6714], ["O", "2i", 0.4266, 0.7269, 0.0736], ["O", "2i", 0.469, 0.6594, 0.3347]], "relaxed_in": "r²SCAN+rVV10", "starting_structure": "a calculated one from the Materials Project"}, "ground_state": {"method": "r²SCAN+rVV10", "program": "dft", "energy_above_hull_meV_per_atom": 0, "band_gap_eV": 5.89, "magnetic_order": "none"}, "notes_on_the_results": {"notes": ["With 2% less and more volume (steps of 0.02 in ln V), and the shape and atoms relaxed, the pressure changes by +1.03 and −0.93 GPa, which is a bulk modulus of 48.9 GPa. Each 1% of volume changes a by 0.18%, b by 0.73% and c by 0.08%, and the angles too.", "The r²SCAN+rVV10 gap changes by +165 meV when squeezed and by −166 meV when stretched, so dE/d ln V is −8.27 eV and dE/dP is 169.0 meV per GPa.", "The gap stays direct, so the least direct gap has nearly the same slope."]}, "run_times": {"this_property": ["r²SCAN+rVV10 relaxation in a fixed cell, 9 runs (62 atoms, 80 k-points): from 27 s (1 step) to 99 s (7 steps) on 16 vCPUs (AMD EPYC), summing to 10 min.", "r²SCAN+rVV10 single point with band energies, 3 runs (62 atoms, 24 k-points): from 21 s (bands at 50 k-points) to 25 s (bands at 60 k-points) on 16 vCPUs (AMD EPYC), summing to 67 s.", "Together these used 3.1 vCPU-hours."]}}